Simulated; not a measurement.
{"formula": "La2C2O", "space_group": "C2/c", "property": "plasma frequency and Fermi velocity", "method": {"name": "r²SCAN", "program": "The DFT code and BoltzTraP2 26.3.1", "known_error": "In our tests on 28 metals, its plasma frequencies missed the measured ones by 13% in the median and were mostly too high, most of all in the magnets Fe and FeSn, at 1.7 and 2.6 times the measured."}, "notes": ["BoltzTraP2 interpolated the bands from 896 irreducible k-points. The sums over the Fermi surface are at 300 K, without spin–orbit coupling. The plasma frequency is Drude's, unscreened. All electrons are taken to have one mean free path λ, which isn't calculated. Correlations that make electrons heavier are left out."], "values": {"plasma_frequency_eV": 1.93, "rms_fermi_velocity_1e5_m_per_s": 2.97, "resistivity_times_mean_free_path_1e-16_ohm_m2": 44.4, "lowest_plasma_frequency_eV": 0.61, "highest_plasma_frequency_eV": 2.81, "resistivity_times_mean_free_path_along_best_axis_1e-16_ohm_m2": 22.3, "resistivity_times_mean_free_path_along_worst_axis_1e-16_ohm_m2": 307}, "structure": {"cell": {"a": 13.701, "b": 4.364, "c": 6.747, "beta": 108.81}, "sites": [["La", "8f", 0.1289, 0.1673, 0.0951], ["C", "8f", 0.2257, 0.3701, 0.5206], ["O", "4e", 0, 0.9597, 0.25]], "relaxed_in": "r²SCAN", "starting_structure": "a calculated one from the Alexandria database"}, "ground_state": {"method": "r²SCAN", "program": "dft", "energy_above_hull_meV_per_atom": 63, "magnetic_order": "none"}, "notes_on_the_results": {"notes": ["The plasma frequency is 2.81 eV along b, 1.72 along c and 0.61 normal to the bc plane, with a root mean square of 1.93. On their own k-mesh, these sums have 0.31 states per eV and atom at the Fermi level.", "The resistivity times λ is 22.3 × 10⁻¹⁶ Ω m² along b, 51.1 along c and 307 normal to the bc plane, with a harmonic mean of 44.4."]}, "run_times": {"this_property": ["r²SCAN single point with band energies, 5 runs (10 atoms, 243 k-points): from 9 s (bands at 121 k-points) to 23 s (bands at 896 k-points) on 16 vCPUs (AMD EPYC), summing to 78 s.", "BoltzTraP2, band interpolation and Boltzmann transport, 3 runs (10 atoms, 4 bands): from 3 s (121 irreducible k-points) to 5 s (896 irreducible k-points) on 4 vCPUs (AMD EPYC), summing to 12 s.", "Together these used 22 vCPU-minutes."]}}